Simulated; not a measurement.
{"formula": "RbAuBr3", "space_group": "C2/m", "property": "orbital make-up of the electronic states", "method": {"name": "r²SCAN+rVV10, with Löwdin's projections of the states", "program": "our DFT code", "known_error": "In our tests on 61 crystals, our DFT code and VASP agreed within 0.05 eV on a centre and 1 point on a share nine times in ten, but another choice of orbitals often changes a share by 10 to 60% of itself, and typically moves a centre by 0.1 eV, or by 0.3 for an early metal's d and 0.7 for a metal's p."}, "notes": ["Our DFT code projects the states on free atoms' orbitals, made orthogonal by Löwdin's method, and our own script averages over energy, so counts and shares are approximate.", "A shell's centre is the mean energy of the middle 80% of its filled states, over all its element's atoms, and its marks are the means around their 10% and 90% points. Its count includes its share of the bonds, so a formally empty shell has one too.", "Energies are from the valence-band top, and states are counted down to −12 eV, or −17 for Rb 4p and Br 4p. A shell may have gaps between its marks, so its centre is a mean and needn't be a level. Weight in a distant band can pull a mark far out, and the centre too.", "The shares of the highest filled and the lowest empty state are means over any states that are degenerate with them. Those within 0.3 eV can differ, since a flatter band nearby can outweigh that state.", "The rest of the states lies in shells that aren't named, such as most elements' outer s, or in no orbital, as between the atoms. Most metals' empty p shells aren't projected on, so their neighbours' counts and shares take in part of that weight.", "These states are calculated without spin–orbit coupling, which would split Au 5d, Br 4p and Rb 4p."], "caution": "The crystal's structure or ground state is in some doubt; see the notes after the results.", "values": {"filled_shells": {"Rb 4p": {"electrons_per_atom": 6.0, "centre_eV": -10.1, "lower_mark_eV": -10.1, "upper_mark_eV": -10.1}, "Au 5d": {"electrons_per_atom": 9.4, "centre_eV": -3.38, "lower_mark_eV": -5.4, "upper_mark_eV": -1.2}, "Br 4p": {"electrons_per_atom": 5.5, "centre_eV": -2.31, "lower_mark_eV": -4.9, "upper_mark_eV": -1.0}}, "shares_within_0.3_eV_of_the_valence_band_top_percent": {"Br 4p": 50, "Au 5d": 31, "the rest": 19}, "shares_within_0.3_eV_of_the_conduction_band_bottom_percent": {"Br 4p": 64, "Au 5d": 31, "the rest": 5}, "shares_of_the_highest_filled_state_percent": {"Br 4p": 49, "Au 5d": 32, "the rest": 19}, "shares_of_the_lowest_empty_state_percent": {"Br 4p": 65, "Au 5d": 30, "the rest": 5}}, "structure": {"cell": {"a": 12.755, "b": 7.342, "c": 8.022, "beta": 120.34}, "sites": [["Rb", "4i", 0.2346, 0, 0.7326], ["Au", "2a", 0, 0, 0], ["Au", "2d", 0, 0.5, 0.5], ["Br", "4i", 0.221, 0, 0.1534], ["Br", "8j", 0.0308, 0.2618, 0.3083]], "relaxed_in": "r²SCAN+rVV10", "starting_structure": "a calculated one from the Materials Project"}, "ground_state": {"method": "r²SCAN+rVV10", "program": "our DFT code", "energy_above_hull_meV_per_atom": 0, "magnetic_order": "none"}, "notes_on_the_results": {"notes": ["The highest energy at which Rb 4p holds most of the states is −10.02 eV, and the next band begins 3.85 eV above that.", "The remaining notes are on the crystal's structure and ground state.", "In r²SCAN+rVV10, a gap as narrow as this crystal's is often half the real one, or less."]}, "run_times": {"this_property": ["Our DFT code, r²SCAN+rVV10 single point with density of states (10 atoms, 180 k-points, 800-point k-mesh for the density of states): 32 s on 16 vCPUs (AMD EPYC)."]}}